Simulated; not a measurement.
{"formula": "SrIr2Ga2", "space_group": "P4/nmm", "property": "relaxed structure and formation energy", "method": {"name": "r²SCAN", "program": "our DFT code", "known_error": "On alloys and other crystals with few anions or none in our tests, it missed measured formation enthalpies by 0.05 eV per atom and volumes by 1.5% on average. Its competing phases and elements may have used any of our builds. Put on one zero, their energies agreed within 0.13 meV per atom in nine of ten, but about one magnetic run in fifty ended in another state."}, "notes": ["A learned potential took the relaxation's first steps, and DFT finished it. No distortion of lower symmetry was looked for, except any that an order of spins or orbitals brings, so the crystal may be unstable against one.", "The values with spin–orbit coupling rest on a further run, with no atom moved. All the others leave it out. In our tests on six compounds, our DFT code and VASP differed by 0.01 eV per atom on average in the coupling's effect on the formation energy.", "The hull is built from a list of measured and predicted phases of these elements, in the same method. Most of those were relaxed by a learned potential and then loosely by DFT, which in a few left the potential's cell as it was.", "In our tests the cohesive energies of 22 transition metals missed by 0.4 eV per atom on average, and a compound carries its elements' errors in proportion.", "The states at the Fermi level are averaged over about 0.1 eV.", "A label such as Ir1 counts that element's sites, in the structure's order.", "The formation energy is relative to fcc Sr (ferromagnetic in r²SCAN, unlike the real metal; the moments lower that metal by about 8 meV per Sr atom), fcc Ir and α-Ga."], "structure": {"origin_choice": 2, "cell": {"a": 4.317, "c": 10.201}, "sites": [["Sr", "2c", 0.25, 0.25, 0.2419], ["Ir", "2a", 0.75, 0.25, 0], ["Ir", "2c", 0.25, 0.25, 0.6261], ["Ga", "2b", 0.75, 0.25, 0.5], ["Ga", "2c", 0.25, 0.25, 0.8758]], "relaxed_in": "r²SCAN", "before_relaxation": {"source": "a calculated one from the Open Quantum Materials Database", "space_group": "P4/nmm", "origin_choice": 2, "cell": {"a": 4.349, "c": 10.287}, "sites": [["Sr", "2c", 0.25, 0.25, 0.2407], ["Ir", "2a", 0.75, 0.25, 0], ["Ir", "2c", 0.25, 0.25, 0.6269], ["Ga", "2b", 0.75, 0.25, 0.5], ["Ga", "2c", 0.25, 0.25, 0.8759]]}}, "values": {"formation_energy_eV_per_atom": -0.628, "energy_above_hull_meV_per_atom": 46, "cohesive_energy_eV_per_atom": 4.97, "band_gap_eV": 0.0, "states_at_fermi_level_per_eV_per_atom": 0.34, "unenhanced_sommerfeld_coefficient_mJ_per_K2_per_mol_of_atoms": 0.8, "density_g_per_cm3": 10.68, "volume_Å3_per_atom": 19.01, "magnetic_order": "none", "formation_energy_with_spin_orbit_eV_per_atom": -0.606, "band_gap_with_spin_orbit_eV": 0.0, "states_at_fermi_level_with_spin_orbit_per_eV_per_atom": 0.35, "dimensions_of_bonding": 3, "is_polar": false, "nearest_neighbours_Å": {"Ir–Ga": 2.5, "Sr–Ir": 3.28}, "neighbours": {"Sr": "8 Ir (4 at 3.28 and 4 at 3.34 Å) and 8 Ga (4 at 3.28 and 4 at 3.40 Å)", "Ir1": "4 Ga at 2.50 Å, 4 Ir at 3.05 Å and 4 Sr at 3.28 Å [distorted cuboctahedron]", "Ir2": "5 Ga (4 at 2.51 and 1 at 2.55 Å) and 4 Sr at 3.34 Å", "Ga1": "4 Ir at 2.51 Å, 4 Ga at 3.05 Å and 4 Sr at 3.40 Å", "Ga2": "5 Ir (4 at 2.50 and 1 at 2.55 Å) and 4 Sr at 3.28 Å"}, "lowest_mixture_of_other_formulas": [{"formula": "SrIr3Ga2", "space_group": "P6/mmm", "share_of_atoms": 0.343, "formation_energy_eV_per_atom": -0.549, "structure_is_from": "Alexandria"}, {"formula": "SrIr2Ga3", "space_group": "Cmcm", "share_of_atoms": 0.343, "formation_energy_eV_per_atom": -0.643, "structure_is_from": "OQMD"}, {"formula": "Sr3Ir4Ga4", "space_group": "I-43m", "share_of_atoms": 0.314, "formation_energy_eV_per_atom": -0.632, "structure_is_from": "the Materials Project"}], "energy_above_that_mixture_meV_per_atom": -21}, "notes_on_the_results": {"notes": ["The crystal lies 46 meV per atom above another structure of this formula, one built by analogy with a form of SrRh₂Ga₂, in space group Fddd. That structure has a formation energy of −0.674 eV per atom and 20.4 Å³ per atom, and is listed with 10 atoms in its primitive cell. On its own mesh of k-points, that structure's gap is zero in r²SCAN.", "No lower state came from starting with parallel spins."]}, "run_times": {"relaxation_and_ground_state": ["The learned potential PET-MAD, first guess at the structure, which DFT may not use (10 atoms): 8 s on 4 vCPUs (AMD EPYC).", "Our DFT code, r²SCAN single point, 5 runs (10 atoms): from 16 s (64 k-points, spin-polarised) to 32 s (486 k-points) on 4 vCPUs (Intel Xeon), summing to 1.9 min.", "Our DFT code, r²SCAN relaxation (10 atoms, 196 k-points, 5 steps): 27 s on 4 vCPUs (Intel Xeon).", "Our DFT code, r²SCAN relaxation (10 atoms, 486 k-points, 5 steps): 42 s on 16 vCPUs (Intel Xeon).", "Our DFT code, r²SCAN single point with band energies (10 atoms, 256 k-points, bands at 126 k-points): 7 s on 16 vCPUs (AMD EPYC).", "Our DFT code, r²SCAN single point with density of states (10 atoms, 147 k-points, 1,176-point k-mesh for the density of states): 21 s on 4 vCPUs (Intel Xeon).", "Our DFT code, r²SCAN+SOC single point with density of states (10 atoms, 147 k-points, 1,176-point k-mesh for the density of states): 18 s on 16 vCPUs (AMD EPYC).", "Together these used 29 vCPU-minutes."]}}